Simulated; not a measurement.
{"material": "amorphous SiO₂/largely crystalline HfO₂ with an oxide layer of 75% Sn and 25% Tc", "family": "dipole layers between amorphous silica and largely crystalline hafnia", "design": {"dopant": "Tc", "codopant": "Sn", "share": 75}, "added_cations_1e14_per_cm2": {"Sn": 5.44, "Tc": 1.81}, "method": "Learned potentials made this structure. NEP89 quenched the two films, and PET-MAD relaxed them, and then, with every mass set to 25 u, melted the middle of the stack at 5000 K, held it at 3200 K for 4.5 ps, cooled it to 1400 K in 9 ps and then to 100 K, and relaxed it. r²SCAN at 500 eV (PAW, Γ point, dipole correction) then relaxed it for up to 12 steps, towards 0.12 eV/Å. Atoms tagged 0 stayed where the potentials put them, and those tagged 2 moved as one body. The undoped stacks' and crystalline oxides' values were calculated beforehand in the DFT code, with the same PAW files. A threshold shift is the vacuum step of a blank, which is the same stack with a layer of HfO₂, less this stack's. In trials with Tc alone, no chain of bonds joined the silica to the hafnia in 8 of 11 cells. The shift of such a cell is that of two separate faces with the oxide between them, and not of a bonded gate stack.", "check_against_measurements": "This method missed its check: for six elements, differences between mean shifts were 0.32 V off, where 0.25 was allowed and predicting no change gives 0.44. That supports a large change's direction, and not its size. The other quantities are unchecked. No measured shift was compared for Sn. No measured shift was compared for Tc.", "limits": "There is no silicon channel, gate metal or fixed charge, and the layer was put at the interface by hand. The potentials have no explicit long-range electrostatics. PET-MAD's energies favour large dipoles more than r²SCAN's do, so it probably exaggerates differences between layers. The slab's free faces can set its gap. The melt's height is fixed by an assumed volume for each oxide, which the added thickness mostly repeats.", "note": "This is one small glass. Its step scatters from glass to glass by 0.6 to 1.2 V, depending on the layer, so only the mean of many is a prediction. A state's shares are as the DFT code divides it among the atoms, and another division would give other shares.", "zero_of_the_shifts": "The blank only adds HfO₂ to HfO₂, which should shift nothing, yet its vacuum step lies 0.26 ± 0.05 V from that of the stack with no layer, for an unknown cause. So the zero of these shifts is unsure by about that much, and those from the blank were mostly more negative than the measured ones.", "threshold_shift_of_all_cells_V": {"mean": 0.016, "standard_error": 0.079, "cells": 110, "mean_from_the_stack_with_no_layer": 0.303}, "r2SCAN": {"vacuum_step_hafnia_less_silica_eV": -1.853, "slab_gap_eV": 1.14, "highest_filled_state_shares": {"O": 0.96, "Si": 0.0, "Hf": 0.02, "Tc": 0.0, "Sn": 0.02}, "lowest_empty_state_shares": {"O": 0.45, "Si": 0.01, "Hf": 0.02, "Tc": 0.52, "Sn": 0.0}, "threshold_shift_V": 0.391, "largest_force_left_eV_per_angstrom": 0.067, "dopants": {"Sn": {"effective_coordination_number": 5.13, "oxygen_bond_angstrom": 2.025, "share_of_its_oxygens_on_Si": 0.15, "share_of_its_oxygens_on_Hf": 0.81}, "Tc": {"effective_coordination_number": 4.27, "oxygen_bond_angstrom": 1.745, "share_of_its_oxygens_on_Si": 0.22, "share_of_its_oxygens_on_Hf": 0.33}}, "Si_O_Si_bridges": 44, "oxygens_on_one_Si": 8, "O_O_bonds": 0}, "structure_from_the_learned_potentials": {"cell_angstrom": [10.5, 10.5, 30.0], "elements": "O Si O O O O O O O O O O O Si Si Si O O Si Si O O O O Si Si O Si Si O Si O Si O O O O Si O Si Si O O O Si O O O O O Si O O O O O O O Si O Si O Si O O Si Si Si Si O O O Hf O O Hf Hf O O O O O O O O O O O O Hf O O O Hf O Hf O O O O O O Hf O Hf O O Hf Hf Hf O O Hf O O O Hf Hf O O O O Hf O Hf Hf O Hf O Hf O Hf O O Hf Hf O O O Hf O O O Hf O O Tc O O O O O O O O Sn O Tc O Sn Sn O O Sn O O O Sn O O Sn", "tags": "011001110001000011001101111100011001001110000010100101100001111000110011111211222221112122211112112122211122112122221122112121221122211222111212111111111111111111111111111", "positions_angstrom": [[9.02, 7.674, 6.077], [6.464, 8.354, 13.314], [3.351, 6.825, 10.912], [6.569, 7.898, 8.686], [5.704, 0.952, 7.728], [2.493, 8.707, 12.381], [7.913, 7.714, 12.879], [2.911, 1.686, 9.635], [7.184, 9.766, 6.139], [5.627, 4.313, 5.51], [6.888, 3.154, 7.395], [8.684, 5.367, 16.169], [9.786, 10.264, 6.036], [10.114, 6.482, 6.415], [3.222, 9.884, 6.357], [6.782, 3.162, 5.767], [8.589, 3.482, 14.032], [10.286, 8.932, 12.149], [4.653, 4.762, 6.776], [9.652, 3.538, 6.051], [5.558, 5.663, 10.215], [0.978, 7.733, 10.363], [3.261, 10.345, 7.909], [4.814, 0.904, 11.31], [3.768, 6.189, 15.217], [2.073, 6.654, 9.93], [0.546, 3.6, 14.922], [9.196, 7.695, 11.887], [9.175, 4.836, 8.673], [6.327, 1.685, 5.276], [5.993, 0.391, 6.204], [7.381, 1.531, 11.787], [1.233, 8.963, 11.365], [0.166, 2.249, 5.91], [3.303, 5.57, 6.352], [9.931, 6.224, 11.955], [5.41, 5.811, 7.742], [2.508, 6.942, 6.769], [6.921, 10.038, 10.161], [5.518, 4.145, 10.793], [7.714, 8.848, 9.391], [2.224, 7.022, 8.361], [3.272, 8.268, 6.276], [9.987, 6.098, 8.007], [8.67, 9.215, 6.567], [1.891, 0.118, 5.735], [8.561, 7.937, 10.412], [4.352, 3.371, 7.613], [1.644, 10.144, 10.323], [10.084, 5.055, 5.604], [0.534, 0.724, 6.439], [9.619, 4.305, 10.136], [1.067, 7.062, 6.057], [2.435, 1.872, 12.24], [6.448, 4.232, 12.084], [8.748, 9.251, 8.189], [8.274, 3.358, 5.195], [9.363, 3.619, 7.634], [5.638, 2.512, 8.201], [4.042, 3.551, 11.195], [6.359, 0.328, 11.488], [3.223, 6.516, 13.693], [0.122, 4.928, 11.237], [4.597, 10.316, 5.636], [0.81, 0.624, 8.068], [6.348, 6.304, 8.942], [3.598, 1.984, 11.086], [3.58, 7.456, 12.408], [2.168, 0.381, 8.958], [7.698, 5.417, 8.937], [5.935, 2.948, 9.716], [1.437, 5.226, 10.315], [2.048, 3.461, 16.467], [3.813, 6.115, 20.454], [3.859, 2.615, 17.201], [1.994, 0.843, 24.372], [2.119, 10.366, 20.578], [9.078, 6.716, 19.174], [3.743, 7.242, 24.804], [3.743, 10.049, 24.744], [7.242, 10.051, 24.752], [7.244, 1.992, 24.803], [3.743, 4.799, 24.75], [1.97, 1.462, 19.157], [5.58, 8.949, 18.95], [4.124, 0.915, 20.234], [8.983, 4.846, 22.796], [3.962, 7.48, 16.155], [8.992, 7.567, 22.988], [8.992, 0.845, 24.375], [5.492, 10.094, 22.791], [8.418, 1.487, 15.981], [2.137, 4.01, 18.933], [7.37, 7.871, 19.089], [7.302, 8.872, 21.058], [1.993, 6.094, 24.377], [0.25, 3.766, 21.051], [10.408, 10.203, 16.798], [8.982, 10.094, 22.79], [5.564, 2.185, 14.401], [7.241, 4.802, 24.758], [5.492, 4.846, 22.795], [5.494, 0.844, 24.376], [0.275, 0.989, 20.877], [5.449, 5.057, 20.738], [0.106, 8.938, 21.193], [3.743, 1.99, 24.802], [0.244, 3.43, 23.276], [5.473, 9.99, 20.639], [2.153, 5.085, 20.689], [1.991, 4.841, 22.794], [2.012, 9.044, 15.401], [3.745, 8.679, 23.273], [1.994, 2.315, 22.985], [5.493, 7.567, 22.991], [1.99, 10.09, 22.789], [5.467, 8.689, 16.674], [8.981, 5.218, 20.588], [0.241, 10.049, 24.742], [0.244, 7.242, 24.802], [0.243, 2.998, 17.329], [5.504, 3.597, 19.282], [0.244, 8.679, 23.272], [6.288, 6.748, 17.704], [7.243, 3.435, 23.279], [9.043, 10.434, 20.754], [7.245, 7.243, 24.805], [3.744, 3.43, 23.276], [9.086, 9.261, 19.09], [0.266, 2.539, 19.394], [0.245, 1.99, 24.801], [8.992, 6.096, 24.38], [5.496, 2.317, 22.99], [5.038, 0.023, 16.296], [9.107, 3.421, 15.917], [5.494, 6.095, 24.38], [8.993, 2.318, 22.988], [0.242, 4.8, 24.747], [7.038, 6.204, 20.431], [8.456, 0.189, 17.416], [3.729, 9.095, 21.222], [1.993, 7.564, 22.987], [7.294, 3.756, 21.192], [7.243, 8.684, 23.276], [6.434, 9.895, 12.807], [5.164, 7.754, 12.51], [0.531, 8.714, 16.094], [9.087, 1.334, 19.056], [5.195, 5.376, 15.1], [0.601, 7.47, 17.352], [6.313, 8.163, 14.897], [2.52, 2.292, 14.788], [7.139, 0.92, 20.738], [9.997, 8.177, 14.895], [0.19, 1.234, 13.601], [5.643, 1.907, 16.346], [7.489, 8.993, 17.201], [1.234, 2.51, 13.528], [2.675, 5.19, 15.914], [7.007, 2.773, 13.242], [0.224, 7.903, 19.402], [6.656, 1.262, 18.056], [6.912, 3.526, 16.654], [7.284, 2.535, 19.502], [8.854, 3.847, 19.165], [1.757, 9.113, 19.156], [0.543, 6.242, 20.526], [6.753, 5.498, 16.277], [0.596, 3.809, 12.327], [3.664, 3.588, 21.149], [3.683, 2.591, 19.252]]}, "structure_after_r2SCAN": {"cell_angstrom": [10.5, 10.5, 30.0], "elements": "O Si O O O O O O O O O O O Si Si Si O O Si Si O O O O Si Si O Si Si O Si O Si O O O O Si O Si Si O O O Si O O O O O Si O O O O O O O Si O Si O Si O O Si Si Si Si O O O Hf O O Hf Hf O O O O O O O O O O O O Hf O O O Hf O Hf O O O O O O Hf O Hf O O Hf Hf Hf O O Hf O O O Hf Hf O O O O Hf O Hf Hf O Hf O Hf O Hf O O Hf Hf O O O Hf O O O Hf O O Tc O O O O O O O O Sn O Tc O Sn Sn O O Sn O O O Sn O O Sn", "tags": "011001110001000011001101111100011001001110000010100101100001111000110011111211222221112122211112112122211122112122221122112121221122211222111212111111111111111111111111111", "positions_angstrom": [[9.02, 7.674, 6.077], [6.535, 8.341, 13.284], [3.389, 6.897, 10.881], [6.569, 7.898, 8.686], [5.704, 0.952, 7.728], [2.532, 8.826, 12.292], [7.93, 7.654, 12.804], [2.983, 1.643, 9.666], [7.184, 9.766, 6.139], [5.627, 4.313, 5.51], [6.888, 3.154, 7.395], [8.73, 5.756, 15.784], [9.786, 10.264, 6.036], [10.114, 6.482, 6.415], [3.222, 9.884, 6.357], [6.782, 3.162, 5.767], [8.797, 3.701, 13.775], [10.283, 8.934, 12.117], [4.653, 4.762, 6.776], [9.652, 3.538, 6.051], [5.527, 5.673, 10.198], [0.997, 7.741, 10.362], [3.261, 10.345, 7.909], [4.91, 0.886, 11.359], [3.739, 6.463, 15.167], [2.104, 6.678, 9.922], [0.705, 3.862, 14.721], [9.239, 7.662, 11.845], [9.175, 4.836, 8.673], [6.327, 1.685, 5.276], [5.993, 0.391, 6.204], [7.512, 1.503, 11.768], [1.223, 8.998, 11.332], [0.166, 2.249, 5.91], [3.303, 5.57, 6.352], [10.002, 6.208, 11.963], [5.41, 5.811, 7.742], [2.508, 6.942, 6.769], [6.972, 9.976, 10.228], [5.544, 4.156, 10.773], [7.739, 8.814, 9.391], [2.224, 7.022, 8.361], [3.272, 8.268, 6.276], [9.987, 6.098, 8.007], [8.67, 9.215, 6.567], [1.891, 0.118, 5.735], [8.615, 7.872, 10.362], [4.352, 3.371, 7.613], [1.58, 10.184, 10.3], [10.084, 5.055, 5.604], [0.534, 0.724, 6.439], [9.644, 4.315, 10.126], [1.067, 7.062, 6.057], [2.512, 1.827, 12.261], [6.568, 4.285, 11.978], [8.748, 9.251, 8.189], [8.274, 3.358, 5.195], [9.363, 3.619, 7.634], [5.638, 2.512, 8.201], [4.1, 3.527, 11.243], [6.457, 0.314, 11.536], [3.178, 6.684, 13.637], [0.167, 4.936, 11.197], [4.597, 10.316, 5.636], [0.81, 0.624, 8.068], [6.348, 6.304, 8.942], [3.696, 1.952, 11.099], [3.6, 7.572, 12.35], [2.168, 0.381, 8.958], [7.698, 5.417, 8.937], [5.933, 2.939, 9.716], [1.496, 5.24, 10.311], [2.109, 3.774, 16.351], [3.904, 6.53, 20.174], [3.975, 2.964, 16.995], [2.085, 1.29, 24.098], [2.2, 10.777, 20.311], [9.183, 7.114, 18.927], [3.834, 7.689, 24.53], [3.834, 10.496, 24.471], [7.332, 10.498, 24.478], [7.335, 2.44, 24.529], [3.834, 5.247, 24.476], [2.062, 1.879, 18.909], [5.635, 9.315, 18.71], [4.206, 1.334, 20.001], [9.074, 5.293, 22.522], [3.981, 7.823, 15.999], [9.083, 8.015, 22.715], [9.083, 1.293, 24.101], [5.582, 10.541, 22.517], [8.356, 1.856, 15.733], [2.201, 4.389, 18.657], [7.465, 8.237, 18.869], [7.388, 9.304, 20.784], [2.084, 6.541, 24.103], [0.337, 4.202, 20.784], [10.336, 10.427, 16.381], [9.073, 10.542, 22.517], [5.664, 2.437, 14.197], [7.332, 5.249, 24.484], [5.583, 5.293, 22.522], [5.585, 1.292, 24.102], [0.34, 1.418, 20.617], [5.548, 5.49, 20.458], [0.213, 9.377, 20.913], [3.834, 2.437, 24.528], [0.335, 3.878, 23.003], [5.558, 10.415, 20.378], [2.246, 5.51, 20.41], [2.082, 5.289, 22.52], [1.956, 9.262, 15.017], [3.836, 9.127, 23.0], [2.085, 2.762, 22.711], [5.584, 8.014, 22.717], [2.081, 10.538, 22.515], [5.487, 9.012, 16.575], [9.086, 5.622, 20.336], [0.332, 10.497, 24.468], [0.335, 7.689, 24.528], [0.259, 3.333, 17.092], [5.598, 4.012, 19.031], [0.335, 9.126, 22.999], [6.387, 7.066, 17.55], [7.334, 3.883, 23.006], [9.115, 10.849, 20.483], [7.336, 7.691, 24.531], [3.835, 3.878, 23.002], [9.168, 9.656, 18.823], [0.33, 2.93, 19.162], [0.336, 2.438, 24.528], [9.083, 6.543, 24.106], [5.586, 2.765, 22.717], [5.19, 0.334, 16.067], [9.128, 3.803, 15.7], [5.585, 6.542, 24.106], [9.084, 2.766, 22.714], [0.333, 5.247, 24.474], [7.156, 6.626, 20.237], [8.493, 0.548, 17.155], [3.813, 9.522, 20.945], [2.084, 8.012, 22.713], [7.384, 4.176, 20.919], [7.334, 9.132, 23.003], [6.552, 9.912, 12.89], [5.188, 7.846, 12.495], [0.517, 8.913, 15.782], [9.158, 1.72, 18.773], [5.099, 5.566, 15.078], [0.72, 7.798, 17.138], [6.453, 8.036, 14.881], [2.636, 2.475, 14.75], [7.232, 1.348, 20.486], [9.987, 8.178, 14.698], [0.295, 1.365, 13.701], [5.754, 2.269, 16.14], [7.535, 9.349, 16.966], [1.367, 2.613, 13.493], [2.601, 5.56, 15.905], [7.214, 2.865, 13.122], [0.318, 8.324, 19.14], [6.695, 1.637, 17.868], [7.015, 3.953, 16.386], [7.369, 2.951, 19.24], [8.942, 4.247, 18.91], [1.827, 9.555, 18.866], [0.656, 6.68, 20.268], [6.805, 5.994, 15.943], [0.651, 3.726, 12.2], [3.756, 4.018, 20.875], [3.786, 3.001, 19.02]]}, "run_times": ["melt and quench of 2 cells with the learned potential PET-MAD, 64 runs (171 atoms): 4,347 to 7,940 s each on 4 vCPUs (AMD EPYC).", "r²SCAN relaxation, 126 runs (171 atoms): 133 to 1,594 s each on 16 vCPUs (AMD EPYC, Intel Xeon).", "HSE06 single point, 4 runs (171 atoms): 742 to 1,314 s each on 16 vCPUs (AMD EPYC)."]}